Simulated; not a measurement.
{"material": "Pt₃Sn(111) on VB(111) (CrB structure)", "family": "metal films on borides", "design": {"metal": "Pt3Sn(111)", "substrate": "VB(111)"}, "interface": "Pt₃Sn(111) on VB(111) (CrB structure)", "metal_structure": "L1₂", "model": "A clean film on a clean face, at 0 K. It is strained to a common cell with at least six of its atoms to a layer, and never to a smaller one or a multiple of that, even where the two lattices match, so it usually meets the face at many different sites. The work of adhesion is the work to part them, or twice the metal's surface energy if that is less. The contact angle follows from it by the Young–Dupré equation.", "method": "r²SCAN+rVV10 with PAW at 450 eV, in the DFT code. The learned potential PET-MAD searched for the face's reconstruction and the film's placing, and DFT relaxed the lowest that it found, with the ceramic's lower half held and the film's outer layers rigid. There is no dipole correction. Each material's crystal and surface energy, and an insulator's band edges, were calculated once beforehand, and aren't among this design's timed runs.", "check_against_measurements": {"summary": "The work of adhesion was compared with published wetting, mostly read at second hand (Samsonov 1973, Passerone 2006 and 2007, and others). Nearly all is of liquid drops, whose works were divided by 0.78, the median ratio of the liquids' measured tensions to the calculated surface energies. On 18 pairs, changes were 1.21 J/m² off, against 1.36 for predicting none. All 18 were calculated to wet fully, though 13 were measured at over 90°, perhaps on oxidised faces. Each value is then twice the metal's surface energy, whatever the substrate. With one disputed pair, Cu on TiB₂, the method is no better than predicting no change. The height is unchecked. Those pairs are all on TiB₂, ZrB₂ and HfB₂, so the other borides are unchecked, as are films of Sb, Bi and compounds.", "properties": {"work of adhesion": {"bar": "missed, with an error in a change of 1.21 J/m² where at most 0.45 was allowed, and 55% of signs right where 80% were needed", "least_change_taken_as_resolved": "1.3 J/m²"}}}, "warnings": ["The film is perfectly ordered, and none of its elements is let gather at a face. Its contact angle is only formal."], "work_of_adhesion_J_per_m2": 3.42, "work_to_part_J_per_m2": 3.84, "work_to_part_before_sides_relax_J_per_m2": 4.46, "work_to_part_by_PET_MAD_J_per_m2": 3.25, "given_back_as_sides_relax_J_per_m2": {"film": 0.48, "ceramic": 0.15}, "contact_angle_degrees": 0, "metal_surface_energy_J_per_m2": 1.71, "ceramic_surface_energy_mean_of_both_faces_J_per_m2": 3.82, "first_layer_above_highest_ceramic_atom_angstrom": 1.75, "first_layer_to_nearest_ceramic_atom": {"Pt–B": {"least_angstrom": 2.05, "mean_angstrom": 2.31, "film_atoms": 15, "film_atoms_near_the_least": 11, "near_means_within_angstrom": 0.35}, "Pt–V": {"least_angstrom": 2.52, "mean_angstrom": 2.64, "film_atoms": 15, "film_atoms_near_the_least": 15, "near_means_within_angstrom": 0.35}, "Sn–B": {"least_angstrom": 2.41, "mean_angstrom": 2.68, "film_atoms": 5, "film_atoms_near_the_least": 2, "near_means_within_angstrom": 0.35}, "Sn–V": {"least_angstrom": 2.74, "mean_angstrom": 2.79, "film_atoms": 5, "film_atoms_near_the_least": 5, "near_means_within_angstrom": 0.35}}, "in_the_top_angstrom_of_a_cell_of_the_bare_face": "2 B and 2 V", "area_angstrom2": 139.8, "film_principal_strains": [0.0582, -0.0508], "angle_as_laid_between_film_shortest_in_plane_bond_and_face_shortest_repeat_degrees": 25.2, "k_mesh": [3, 2, 1], "crystals": ["VB is indexed in Cmcm, with a = 3.025 Å, b = 7.993 Å, c = 2.954 Å, as DFT relaxed it. It started from the Crystallography Open Database's entry 2107291, which PET-MAD relaxed first.", "Pt₃Sn is indexed in Pm-3m, with a = 4.010 Å, as DFT relaxed it. It started from the Crystallography Open Database's entry 1523555, which PET-MAD relaxed first."], "structure_relaxed_by_PET_MAD": {"cell_angstrom": [[6.405, -8.181, 0.0], [7.485, 12.272, 0.0], [0.0, 0.0, 28.832]], "elements": ["B", "B", "B", "B", "B", "B", "B", "B", "V", "V", "V", "V", "V", "V", "V", "V", "V", "V", "V", "V", "V", "V", "V", "V", "B", "B", "B", "B", "B", "B", "B", "B", "B", "B", "B", "B", "B", "B", "B", "B", "V", "V", "V", "V", "V", "V", "V", "V", "V", "V", "V", "V", "V", "V", "V", "V", "B", "B", "B", "B", "B", "B", "B", "B", "B", "B", "B", "B", "B", "B", "B", "B", "V", "V", "V", "V", "V", "V", "V", "V", "V", "V", "V", "V", "V", "V", "V", "V", "B", "B", "B", "B", "B", "B", "B", "B", "B", "B", "B", "B", "B", "B", "B", "B", "V", "V", "V", "V", "V", "V", "V", "V", "V", "V", "V", "V", "V", "V", "V", "V", "B", "B", "B", "B", "B", "B", "B", "B", "B", "B", "B", "B", "B", "B", "B", "B", "V", "V", "V", "V", "V", "V", "V", "V", "V", "V", "V", "V", "V", "V", "V", "V", "B", "B", "B", "B", "B", "B", "B", "B", "Pt", "Pt", "Pt", "Pt", "Pt", "Pt", "Pt", "Pt", "Pt", "Pt", "Pt", "Pt", "Pt", "Pt", "Pt", "Sn", "Sn", "Sn", "Sn", "Sn", "Pt", "Pt", "Pt", "Pt", "Pt", "Pt", "Pt", "Pt", "Pt", "Pt", "Pt", "Pt", "Pt", "Pt", "Pt", "Sn", "Sn", "Sn", "Sn", "Sn", "Pt", "Pt", "Pt", "Pt", "Pt", "Pt", "Pt", "Pt", "Pt", "Pt", "Pt", "Pt", "Pt", "Pt", "Pt", "Sn", "Sn", "Sn", "Sn", "Sn", "Pt", "Pt", "Pt", "Pt", "Pt", "Pt", "Pt", "Pt", "Pt", "Pt", "Pt", "Pt", "Pt", "Pt", "Pt", "Sn", "Sn", "Sn", "Sn", "Sn"], "positions_angstrom": [[4.304, -0.472, 5.5], [7.516, 11.8, 5.5], [5.374, 3.619, 5.5], [7.506, -4.562, 5.5], [10.718, 7.709, 5.5], [6.445, 7.709, 5.5], [8.577, -0.472, 5.5], [9.648, 3.619, 5.5], [7.452, -2.404, 5.672], [3.179, -2.404, 5.672], [8.523, 1.686, 5.672], [4.25, 1.686, 5.672], [6.382, -6.495, 5.672], [9.594, 5.777, 5.672], [5.32, 5.777, 5.672], [6.391, 9.867, 5.672], [5.384, -4.029, 6.098], [8.596, 8.243, 6.098], [6.454, 0.062, 6.098], [2.181, 0.062, 6.098], [11.798, 4.152, 6.098], [7.525, 4.152, 6.098], [3.252, 4.152, 6.098], [10.728, 0.062, 6.098], [5.272, -1.814, 6.079], [8.484, 10.457, 6.079], [6.343, 2.276, 6.079], [2.069, 2.276, 6.079], [11.687, 6.367, 6.079], [7.413, 6.367, 6.079], [9.545, -1.814, 6.079], [10.616, 2.276, 6.079], [4.352, -2.63, 7.49], [7.564, 9.641, 7.49], [5.422, 1.46, 7.49], [1.149, 1.46, 7.49], [10.766, 5.551, 7.49], [6.493, 5.551, 7.49], [8.625, -2.63, 7.49], [9.696, 1.46, 7.49], [4.241, -0.424, 7.68], [7.453, 11.848, 7.68], [5.312, 3.667, 7.68], [7.444, -4.514, 7.68], [10.656, 7.758, 7.68], [6.382, 7.758, 7.68], [8.514, -0.424, 7.68], [9.585, 3.667, 7.68], [6.446, -2.068, 8.067], [2.173, -2.068, 8.067], [7.517, 2.022, 8.067], [3.244, 2.022, 8.067], [5.376, -6.159, 8.067], [8.588, 6.113, 8.067], [4.314, 6.113, 8.067], [11.79, 2.022, 8.067], [5.277, -3.944, 8.267], [8.489, 8.328, 8.267], [6.348, 0.146, 8.267], [2.074, 0.146, 8.267], [11.692, 4.237, 8.267], [7.418, 4.237, 8.267], [3.145, 4.237, 8.267], [10.621, 0.146, 8.267], [5.41, -0.676, 9.541], [1.136, -0.676, 9.541], [6.48, 3.414, 9.541], [2.207, 3.414, 9.541], [4.339, -4.767, 9.541], [7.551, 7.505, 9.541], [9.683, -0.676, 9.541], [10.754, 3.414, 9.541], [4.24, -2.555, 9.714], [7.452, 9.716, 9.714], [5.31, 1.535, 9.714], [1.037, 1.535, 9.714], [10.654, 5.626, 9.714], [6.381, 5.626, 9.714], [8.513, -2.555, 9.714], [9.584, 1.535, 9.714], [7.52, -0.103, 10.133], [3.248, -0.104, 10.118], [8.588, 3.982, 10.148], [4.318, 3.988, 10.148], [6.448, -4.197, 10.12], [9.657, 8.066, 10.126], [5.387, 8.07, 10.148], [12.861, 3.978, 10.124], [6.349, -1.989, 10.293], [2.074, -1.993, 10.281], [7.425, 2.102, 10.313], [3.151, 2.106, 10.298], [5.276, -6.084, 10.282], [8.486, 6.187, 10.313], [4.223, 6.19, 10.324], [11.694, 2.096, 10.305], [5.408, -2.809, 11.579], [8.622, 9.46, 11.575], [6.482, 1.284, 11.602], [2.208, 1.285, 11.573], [11.822, 5.369, 11.575], [7.549, 5.369, 11.629], [3.28, 5.372, 11.626], [10.76, 1.281, 11.616], [5.313, -0.601, 11.768], [1.046, -0.599, 11.742], [6.396, 3.486, 11.804], [8.517, -4.688, 11.78], [4.241, -4.692, 11.746], [7.459, 7.577, 11.797], [9.596, -0.604, 11.799], [10.67, 3.484, 11.782], [7.511, -2.25, 12.169], [3.245, -2.241, 12.133], [8.596, 1.839, 12.234], [4.315, 1.845, 12.194], [6.448, -6.333, 12.138], [9.654, 5.939, 12.209], [5.392, 5.934, 12.258], [6.465, 10.034, 12.19], [7.418, -0.034, 12.342], [3.148, -0.027, 12.319], [8.494, 4.049, 12.381], [4.224, 4.058, 12.389], [6.343, -4.124, 12.328], [9.56, 8.146, 12.347], [5.302, 8.148, 12.384], [12.77, 4.059, 12.347], [6.467, -0.888, 13.613], [2.23, -0.846, 13.59], [7.585, 3.203, 13.711], [3.267, 3.203, 13.634], [5.417, -4.95, 13.607], [8.649, 7.346, 13.708], [10.776, -0.87, 13.682], [11.889, 3.245, 13.716], [5.283, -2.778, 13.788], [8.536, 9.56, 13.752], [6.403, 1.307, 13.831], [2.078, 1.323, 13.765], [11.71, 5.471, 13.748], [7.471, 5.402, 13.895], [9.584, -2.767, 13.883], [10.704, 1.353, 13.849], [4.293, -0.326, 14.169], [7.575, 12.028, 14.151], [5.388, 3.724, 14.231], [7.474, -4.408, 14.199], [10.774, 7.921, 14.137], [6.501, 7.91, 14.221], [8.55, -0.35, 14.158], [9.724, 3.809, 14.173], [7.398, -2.23, 14.305], [3.15, -2.16, 14.234], [8.565, 1.896, 14.496], [4.218, 1.849, 14.369], [6.333, -6.263, 14.246], [9.596, 6.029, 14.407], [5.336, 5.988, 14.52], [6.481, 10.113, 14.377], [20.805, -2.466, 16.204], [22.828, 12.126, 16.008], [18.568, 9.037, 16.425], [20.041, 2.909, 15.839], [23.803, 6.509, 16.313], [16.825, 7.128, 15.809], [17.45, 1.652, 16.229], [20.614, 10.663, 16.457], [21.77, 4.867, 16.37], [25.956, 8.098, 16.035], [19.89, 0.224, 16.386], [14.556, 2.46, 16.294], [24.35, 3.474, 15.836], [19.079, 5.511, 16.237], [23.024, 9.239, 16.324], [16.658, 4.272, 16.439], [17.931, -1.565, 16.464], [20.944, 7.579, 16.465], [22.322, 1.585, 16.504], [19.808, 13.382, 16.61], [16.21, 2.766, 18.666], [24.74, 9.353, 18.671], [20.46, 6.055, 18.698], [21.621, 0.254, 18.709], [19.36, 11.851, 18.722], [18.414, 4.331, 18.68], [19.502, -1.388, 18.708], [22.61, 7.693, 18.695], [17.309, 10.169, 18.738], [21.625, 13.332, 18.726], [15.801, 5.633, 18.685], [16.818, -0.049, 18.544], [19.998, 8.979, 18.788], [21.06, 3.155, 18.569], [25.31, 6.582, 18.713], [18.942, 1.572, 18.694], [13.601, 4.038, 18.614], [23.2, 4.826, 18.724], [17.888, 7.27, 18.602], [22.164, 10.603, 18.725], [17.328, 5.707, 21.017], [18.393, -0.019, 21.017], [21.603, 8.98, 21.017], [22.668, 3.253, 21.017], [20.538, 14.707, 21.017], [15.19, 4.071, 21.018], [23.74, 10.616, 21.018], [19.465, 7.344, 21.018], [20.53, 1.617, 21.018], [24.805, 4.889, 21.018], [17.86, 2.844, 21.018], [18.925, -2.883, 21.018], [22.135, 6.116, 21.018], [16.795, 8.571, 21.018], [21.07, 11.843, 21.018], [21.063, -1.247, 21.018], [15.722, 1.208, 21.018], [18.933, 10.207, 21.018], [19.998, 4.48, 21.018], [24.273, 7.752, 21.018], [20.528, -2.746, 23.332], [22.673, 11.98, 23.332], [18.398, 8.707, 23.332], [19.463, 2.98, 23.332], [23.738, 6.253, 23.332], [16.26, 7.071, 23.332], [17.325, 1.344, 23.332], [20.535, 10.343, 23.332], [21.6, 4.617, 23.332], [25.875, 7.889, 23.332], [19.995, 0.117, 23.332], [14.655, 2.571, 23.332], [24.27, 3.389, 23.332], [18.93, 5.844, 23.332], [23.205, 9.116, 23.332], [16.793, 4.208, 23.332], [17.858, -1.519, 23.332], [21.068, 7.48, 23.332], [22.133, 1.753, 23.332], [20.003, 13.207, 23.332]]}, "structure_relaxed_by_DFT": {"cell_angstrom": [[6.405, -8.181, 0.0], [7.485, 12.272, 0.0], [0.0, 0.0, 28.832]], "elements": ["B", "B", "B", "B", "B", "B", "B", "B", "V", "V", "V", "V", "V", "V", "V", "V", "V", "V", "V", "V", "V", "V", "V", "V", "B", "B", "B", "B", "B", "B", "B", "B", "B", "B", "B", "B", "B", "B", "B", "B", "V", "V", "V", "V", "V", "V", "V", "V", "V", "V", "V", "V", "V", "V", "V", "V", "B", "B", "B", "B", "B", "B", "B", "B", "B", "B", "B", "B", "B", "B", "B", "B", "V", "V", "V", "V", "V", "V", "V", "V", "V", "V", "V", "V", "V", "V", "V", "V", "B", "B", "B", "B", "B", "B", "B", "B", "B", "B", "B", "B", "B", "B", "B", "B", "V", "V", "V", "V", "V", "V", "V", "V", "V", "V", "V", "V", "V", "V", "V", "V", "B", "B", "B", "B", "B", "B", "B", "B", "B", "B", "B", "B", "B", "B", "B", "B", "V", "V", "V", "V", "V", "V", "V", "V", "V", "V", "V", "V", "V", "V", "V", "V", "B", "B", "B", "B", "B", "B", "B", "B", "Pt", "Pt", "Pt", "Pt", "Pt", "Pt", "Pt", "Pt", "Pt", "Pt", "Pt", "Pt", "Pt", "Pt", "Pt", "Sn", "Sn", "Sn", "Sn", "Sn", "Pt", "Pt", "Pt", "Pt", "Pt", "Pt", "Pt", "Pt", "Pt", "Pt", "Pt", "Pt", "Pt", "Pt", "Pt", "Sn", "Sn", "Sn", "Sn", "Sn", "Pt", "Pt", "Pt", "Pt", "Pt", "Pt", "Pt", "Pt", "Pt", "Pt", "Pt", "Pt", "Pt", "Pt", "Pt", "Sn", "Sn", "Sn", "Sn", "Sn", "Pt", "Pt", "Pt", "Pt", "Pt", "Pt", "Pt", "Pt", "Pt", "Pt", "Pt", "Pt", "Pt", "Pt", "Pt", "Sn", "Sn", "Sn", "Sn", "Sn"], "positions_angstrom": [[4.304, -0.472, 5.5], [7.516, 11.8, 5.5], [5.374, 3.619, 5.5], [7.506, -4.562, 5.5], [10.718, 7.709, 5.5], [6.445, 7.709, 5.5], [8.577, -0.472, 5.5], [9.648, 3.619, 5.5], [7.452, -2.404, 5.672], [3.179, -2.404, 5.672], [8.523, 1.686, 5.672], [4.25, 1.686, 5.672], [6.382, -6.495, 5.672], [9.594, 5.777, 5.672], [5.32, 5.777, 5.672], [6.391, 9.867, 5.672], [5.384, -4.029, 6.098], [8.596, 8.243, 6.098], [6.454, 0.062, 6.098], [2.181, 0.062, 6.098], [11.798, 4.152, 6.098], [7.525, 4.152, 6.098], [3.252, 4.152, 6.098], [10.728, 0.062, 6.098], [5.272, -1.814, 6.079], [8.484, 10.457, 6.079], [6.343, 2.276, 6.079], [2.069, 2.276, 6.079], [11.687, 6.367, 6.079], [7.413, 6.367, 6.079], [9.545, -1.814, 6.079], [10.616, 2.276, 6.079], [4.352, -2.63, 7.49], [7.564, 9.641, 7.49], [5.422, 1.46, 7.49], [1.149, 1.46, 7.49], [10.766, 5.551, 7.49], [6.493, 5.551, 7.49], [8.625, -2.63, 7.49], [9.696, 1.46, 7.49], [4.241, -0.424, 7.68], [7.453, 11.848, 7.68], [5.312, 3.667, 7.68], [7.444, -4.514, 7.68], [10.656, 7.758, 7.68], [6.382, 7.758, 7.68], [8.514, -0.424, 7.68], [9.585, 3.667, 7.68], [6.446, -2.068, 8.067], [2.173, -2.068, 8.067], [7.517, 2.022, 8.067], [3.244, 2.022, 8.067], [5.376, -6.159, 8.067], [8.588, 6.113, 8.067], [4.314, 6.113, 8.067], [11.79, 2.022, 8.067], [5.277, -3.944, 8.267], [8.489, 8.328, 8.267], [6.348, 0.146, 8.267], [2.074, 0.146, 8.267], [11.692, 4.237, 8.267], [7.418, 4.237, 8.267], [3.145, 4.237, 8.267], [10.621, 0.146, 8.267], [5.41, -0.676, 9.541], [1.136, -0.676, 9.541], [6.48, 3.414, 9.541], [2.207, 3.414, 9.541], [4.339, -4.767, 9.541], [7.551, 7.505, 9.541], [9.683, -0.676, 9.541], [10.754, 3.414, 9.541], [4.24, -2.555, 9.714], [7.452, 9.716, 9.714], [5.31, 1.535, 9.714], [1.037, 1.535, 9.714], [10.654, 5.626, 9.714], [6.381, 5.626, 9.714], [8.513, -2.555, 9.714], [9.584, 1.535, 9.714], [7.525, -0.103, 10.12], [3.25, -0.101, 10.108], [8.592, 3.984, 10.148], [4.318, 3.991, 10.143], [6.451, -4.193, 10.114], [9.658, 8.065, 10.119], [5.389, 8.073, 10.146], [12.863, 3.982, 10.117], [6.35, -1.986, 10.294], [2.073, -1.992, 10.279], [7.426, 2.105, 10.31], [3.15, 2.11, 10.294], [5.273, -6.081, 10.279], [8.485, 6.191, 10.32], [4.224, 6.193, 10.322], [11.692, 2.1, 10.31], [5.413, -2.811, 11.568], [8.63, 9.462, 11.563], [6.483, 1.284, 11.585], [2.213, 1.283, 11.553], [11.825, 5.369, 11.561], [7.547, 5.372, 11.625], [3.28, 5.375, 11.615], [10.765, 1.285, 11.611], [5.31, -0.6, 11.76], [1.042, -0.599, 11.732], [6.392, 3.488, 11.793], [8.512, -4.685, 11.77], [4.239, -4.69, 11.732], [7.459, 7.58, 11.788], [9.6, -0.598, 11.796], [10.667, 3.495, 11.78], [7.51, -2.252, 12.161], [3.258, -2.236, 12.105], [8.602, 1.842, 12.217], [4.314, 1.845, 12.171], [6.45, -6.324, 12.109], [9.655, 5.946, 12.207], [5.39, 5.939, 12.238], [6.473, 10.037, 12.179], [7.413, -0.032, 12.312], [3.147, -0.028, 12.294], [8.488, 4.054, 12.375], [4.218, 4.059, 12.368], [6.342, -4.12, 12.316], [9.567, 8.152, 12.332], [5.304, 8.151, 12.372], [12.77, 4.059, 12.325], [6.479, -0.872, 13.601], [2.232, -0.834, 13.59], [7.574, 3.209, 13.701], [3.258, 3.204, 13.626], [5.409, -4.938, 13.607], [8.651, 7.362, 13.702], [10.785, -0.866, 13.698], [11.889, 3.252, 13.706], [5.29, -2.766, 13.778], [8.559, 9.575, 13.731], [6.405, 1.322, 13.777], [2.082, 1.33, 13.725], [11.734, 5.484, 13.714], [7.489, 5.418, 13.867], [9.578, -2.757, 13.853], [10.705, 1.359, 13.83], [4.299, -0.305, 14.15], [7.584, 12.058, 14.129], [5.374, 3.738, 14.197], [7.468, -4.402, 14.202], [10.795, 7.95, 14.125], [6.502, 7.918, 14.213], [8.559, -0.321, 14.127], [9.716, 3.816, 14.184], [7.42, -2.219, 14.295], [3.15, -2.143, 14.231], [8.566, 1.91, 14.478], [4.217, 1.85, 14.342], [6.335, -6.25, 14.221], [9.618, 6.046, 14.412], [5.355, 5.988, 14.483], [6.509, 10.13, 14.386], [20.766, -2.463, 16.172], [22.808, 12.109, 15.961], [18.532, 9.084, 16.342], [20.02, 2.89, 15.822], [23.797, 6.532, 16.29], [16.824, 7.101, 15.837], [17.397, 1.66, 16.231], [20.588, 10.672, 16.436], [21.767, 4.877, 16.307], [25.948, 8.107, 15.991], [19.841, 0.222, 16.375], [14.55, 2.416, 16.245], [24.263, 3.547, 15.89], [19.106, 5.49, 16.172], [22.999, 9.211, 16.315], [16.619, 4.277, 16.382], [17.901, -1.574, 16.406], [20.906, 7.592, 16.417], [22.307, 1.533, 16.465], [19.788, 13.398, 16.567], [16.162, 2.772, 18.63], [24.69, 9.366, 18.629], [20.393, 6.055, 18.651], [21.539, 0.284, 18.686], [19.294, 11.874, 18.654], [18.409, 4.279, 18.59], [19.49, -1.437, 18.653], [22.571, 7.668, 18.641], [17.278, 10.157, 18.692], [21.631, 13.268, 18.645], [15.828, 5.687, 18.613], [16.83, -0.05, 18.481], [19.955, 9.019, 18.712], [21.082, 3.183, 18.496], [25.336, 6.65, 18.66], [18.939, 1.583, 18.667], [13.64, 4.037, 18.574], [23.185, 4.865, 18.684], [17.888, 7.299, 18.554], [22.152, 10.592, 18.7], [17.31, 5.748, 20.959], [18.375, 0.021, 20.959], [21.586, 9.02, 20.959], [22.651, 3.294, 20.959], [20.52, 14.747, 20.959], [15.173, 4.112, 20.959], [23.723, 10.657, 20.959], [19.448, 7.384, 20.959], [20.513, 1.658, 20.959], [24.788, 4.93, 20.959], [17.843, 2.885, 20.959], [18.908, -2.842, 20.959], [22.118, 6.157, 20.959], [16.778, 8.611, 20.959], [21.053, 11.884, 20.959], [21.046, -1.206, 20.959], [15.705, 1.248, 20.959], [18.915, 10.248, 20.959], [19.98, 4.521, 20.959], [24.256, 7.793, 20.959], [20.51, -2.706, 23.274], [22.656, 12.02, 23.274], [18.38, 8.748, 23.274], [19.445, 3.021, 23.274], [23.721, 6.294, 23.274], [16.243, 7.112, 23.274], [17.308, 1.385, 23.274], [20.518, 10.384, 23.274], [21.583, 4.657, 23.274], [25.858, 7.93, 23.274], [19.978, 0.158, 23.274], [14.638, 2.612, 23.274], [24.253, 3.43, 23.274], [18.913, 5.884, 23.274], [23.188, 9.157, 23.274], [16.775, 4.248, 23.274], [17.84, -1.479, 23.274], [21.05, 7.521, 23.274], [22.116, 1.794, 23.274], [19.985, 13.247, 23.274]]}, "work_of_adhesion_is_capped": "The calculated work to part is larger than the metal's own work of cohesion, so the work of adhesion is the latter. The work to part is the interface's, and a margin of under about 0.1 J/m² doesn't settle which would break first.", "run_times": ["search of a film's placings with PET-MAD (240 atoms): 198 s on 16 vCPUs (AMD EPYC).", "r²SCAN+rVV10 relaxation of a slab (240 atoms): 436 s on 60 vCPUs (AMD EPYC).", "r²SCAN+rVV10 relaxation of a slab, 4 runs (80 to 160 atoms): 90 to 1,773 s each on 16 vCPUs (AMD EPYC, Intel Xeon)."]}